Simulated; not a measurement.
{"formula": "MgSbF6", "space_group": "R-3", "property": "Mössbauer parameters", "of": {"nucleus": "121Sb"}, "method": {"name": "r²SCAN", "program": "dft", "known_error": "In our tests its isomer shifts missed 16 measured ones by 0.5 mm/s on average, and its quadrupole couplings missed 83 measured ones of various elements, three of them Sb's, by 10% in the median."}, "notes": ["The parameters are for atoms at rest. Velocities are for the γ ray of 37.13 keV. The coupling is eQVzz, for the ground level's tabulated quadrupole moment Q of −543 mb (Stone, IAEA, INDC(NDS)-0833, 2021).", "The hyperfine field rests on the calculated magnetic order, leaves out its orbital and dipolar parts, and isn't given as a value. At Sb in Pd₂MnSb it was 15% too large (Phys. Rev. C 13, OSTI 7362589).", "The isomer shift is against InSb, from the density at the nucleus by a straight line that is fitted to the measured shifts of 16 sites. In our tests that line put InSb itself at +0.47 mm/s, and not at zero. How well it ranks similar crystals hasn't been tested.", "Spin–orbit coupling is left out, which can move the gradients at and beside Sb. In our tests it moved some heavy elements' by next to nothing, and Bi's in Bi₂Se₃ by over half.", "The gradients are those of the magnetic state, whose order, uneven filling of the orbitals or slight distortion can give a site a gradient or an asymmetry that the structure's symmetry forbids.", "The remaining notes are on the crystal's structure and ground state.", "r²SCAN can choose the wrong magnetic order, or give one to a crystal that really has none."], "caution": "The crystal's structure or ground state is in some doubt; see the notes after the results.", "values": {"sites": {"Sb": {"isomer_shift_mm_per_s": -2.72, "quadrupole_coupling_mm_per_s": 0.45, "Vzz_1e21_V_per_m2": -1.03, "asymmetry": 0.02, "Vzz_axis": "along c", "contact_hyperfine_field_T": null}}}, "structure": {"cell": {"a": 5.231, "c": 14.037}, "sites": [["Mg", "3a", 0, 0, 0], ["Sb", "3b", 0, 0, 0.5], ["F", "18f", 0.0051, 0.3812, 0.749]], "relaxed_in": "r²SCAN", "starting_structure": "a calculated one from the Materials Project"}, "ground_state": {"method": "r²SCAN", "program": "dft", "energy_above_hull_meV_per_atom": 132, "magnetic_order": "antiferromagnetic"}, "notes_on_the_results": {"notes": ["At Sb the calculation gives a contact hyperfine field of size 971.6 T.", "By Löwdin's projections, Sb's valence shell holds 1.46 s and 1.36 p electrons, of which the p orbital along the axis of Vzz holds 0.46 electrons, and the two across it 0.45 each on average. These counts move charge from anions to cations, so they compare only between sites with like neighbours, and to about 0.03 electron. In our tests an imbalance of under 0.2 electron followed the gradient poorly. In a few test crystals an s electron was worth about −19 mm/s of shift, and a p electron +1.", "The remaining notes are on the crystal's structure and ground state.", "In r²SCAN, a gap as narrow as this crystal's is often half the real one, or less.", "By the formula's charges, its Sb has a partly filled s shell, so in the real crystal those ions may split into two valences, and have no moments. In our tests the lowest forms of BaBiO₃, SrBiO₃ and BiO₂ had two Bi sites and no moments."]}, "run_times": {"this_property": ["r²SCAN single point with electric field gradients (16 atoms, 400 k-points, spin-polarised): 71 s on 16 vCPUs (AMD EPYC).", "r²SCAN single point (16 atoms, 400 k-points, spin-polarised): 92 s on 16 vCPUs (AMD EPYC).", "Together these used 43 vCPU-minutes."]}}